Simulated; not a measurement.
{"formula": "SrAu3Be", "space_group": "P4/nmm", "property": "Mössbauer parameters", "of": {"nucleus": "197Au"}, "method": {"name": "r²SCAN", "program": "dft", "known_error": "Those of linear gold(I) were 11 to 38% too small, and those of square-planar gold(III) up to 1.9 mm/s off, most of all where the measured one is near zero."}, "notes": ["Spin–orbit coupling is left out, which can move the gradients at and beside Au. In our tests it moved some heavy elements' by next to nothing, and Bi's in Bi₂Se₃ by over half.", "The line was fitted to shifts from −1.47 to +2.45 mm/s, so one outside that range may be further off."], "values": {"sites": {"Au1": {"isomer_shift_mm_per_s": null, "quadrupole_splitting_mm_per_s": -2.65, "Vzz_1e21_V_per_m2": -24.9, "asymmetry": 0, "Vzz_axis": "along c (towards a neighbouring Be)"}, "Au2": {"isomer_shift_mm_per_s": null, "quadrupole_splitting_mm_per_s": -2.68, "Vzz_1e21_V_per_m2": -24.6, "asymmetry": 0.41, "Vzz_axis": "at 30° to its shortest bond (to Be)"}}}, "structure": {"origin_choice": 2, "cell": {"a": 6.375, "c": 4.928}, "sites": [["Sr", "2a", 0.75, 0.25, 0], ["Au", "2c", 0.25, 0.25, 0.1341], ["Au", "4e", 0, 0, 0.5], ["Be", "2c", 0.25, 0.25, 0.6735]], "relaxed_in": "r²SCAN", "starting_structure": "a calculated one, made by putting other elements into a structure from the Materials Project or the Crystallography Open Database and relaxing it with the learned potential PET-OMat"}, "ground_state": {"method": "r²SCAN", "program": "dft", "energy_above_hull_meV_per_atom": 8, "magnetic_order": "none"}, "notes_on_the_results": {"notes": ["The parameters are for atoms at rest. Velocities are for the γ ray of 77.3 keV. The splitting has the sign of eQVzz, for the ground level's tabulated quadrupole moment Q of +547 mb (Stone, IAEA, INDC(NDS)-0833, 2021). A site's number counts its element's sites in the structure's order.", "At Au1 the isomer shift comes out as +5.04 mm/s.", "At Au2 the isomer shift comes out as +4.64 mm/s.", "By Löwdin's projections in the DFT code, Au1's d orbitals hold 9.64 electrons, and dxy + dx²−y² − (dxz + dyz)/2 − dz² is +0.08, with z along the axis of Vzz; Au2's d orbitals hold 9.67 electrons, and dxy + dx²−y² − (dxz + dyz)/2 − dz² is +0.06, with z along the axis of Vzz. These counts move charge from anions to cations, so they compare only between sites with like neighbours, and to about 0.03 electron. A positive imbalance makes Vzz more positive, but uneven p orbitals, which aren't counted, often outweigh it.", "The isomer shift is against a source in Pt, from the density at the nucleus by a straight line that is fitted to the measured shifts of 12 sites. It misses those by nearly a fifth of their range, so the shift isn't given as a value."]}, "run_times": {"this_property": ["r²SCAN single point with electric field gradients (10 atoms, 1,944 k-points): 47 s on 4 vCPUs (Intel Xeon).", "r²SCAN single point with electric field gradients on a coarser k-mesh as a check (10 atoms, 882 k-points): 55 s on 4 vCPUs (Intel Xeon).", "r²SCAN single point (10 atoms, 432 k-points): 16 s on 4 vCPUs (AMD EPYC).", "Together these used 7.9 vCPU-minutes."]}}